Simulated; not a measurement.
{"formula": "FeRhIr2", "space_group": "P4/mmm", "property": "optical response and colour of a metal", "method": {"name": "r²SCAN", "program": "dft", "known_error": "In our tests on 21 metals, its reflectance near 633 nm missed the measured one by 4 percentage points in the median, but by 19 to 28 in copper, TiN and AuAl₂, and in an earlier test by 38 in VN."}, "notes": ["The spectrum is that of independent particles, without local fields or spin–orbit coupling. The free electrons' damping isn't calculated, but taken as 0.1 eV. The transitions between bands are smeared by 0.1 eV, and their lifetimes, which would smooth peaks and dips, are left out.", "A reflectance is a flat surface's at normal incidence, and the colour is that of its mirror reflection in daylight. They and ε are means over polarisations. The film is free-standing and has that mean ε, and the sunlight is AM1.5G. The sphere is far smaller than the wavelength, and a value for a range is a mean over photon energy.", "These are the figures of the magnetic order that is given, and can change much with that order. The plasma energy and colour can be far off if the moments are false.", "The lowest plasmon is taken as the first energy at which ε₁ rises through zero with an ε₂ under 2, or under 5 if that zero is sharp.", "The remaining notes are on the crystal's structure and ground state.", "r²SCAN puts the magnetic metals Cr, Fe and Co too low in energy beside many of their compounds, so one that has been made can seem unstable, most of all where that element is among its competing phases.", "r²SCAN can give a metal moments that are too large, or that the real one lacks, and can choose the wrong order."], "structure": {"cell": {"a": 2.712, "c": 7.381}, "sites": [["Fe", "1a", 0, 0, 0], ["Rh", "1b", 0, 0, 0.5], ["Ir", "2h", 0.5, 0.5, 0.2402]], "relaxed_in": "r²SCAN", "starting_structure": "a calculated one from the Alexandria database"}, "values": {"unscreened_plasma_energy_of_free_electrons_eV": 5.64, "least_unscreened_plasma_energy_over_polarisations_eV": 4.36, "polarisation_of_plasmon_and_onset": "across c", "lowest_plasmon_eV": null, "interband_onset_eV": null, "reflectance_percent": {"450 nm": 72, "550 nm": 73, "633 nm": 74, "650 nm": 74}, "permittivity_at_633_nm": {"ε1": -22, "ε2": 40}, "interband_ε2": {"0.5 eV": 183, "0.75 eV": 119, "1 eV": 81, "1.25 eV": 64, "1.5 eV": 53, "2 eV": 38, "3 eV": 20, "5 eV": 6.1}, "plasmonic_quality_−ε1/ε2_at_633_nm": 0.56, "colour_CIELAB": {"L*": 89, "a*": 1, "b*": 1, "C*": 1}, "sunlight_absorbed_by_an_opaque_piece_percent": 24, "daylight_through_a_10_nm_film_percent": 10, "width_of_hyperbolic_range_eV": 0.0, "absorption_of_a_small_sphere_in_water_um2_per_um3": {"400 to 700 nm": 7.3, "700 to 1350 nm": 2.1}, "mean_interband_ε2_from_800_to_2500_nm": 92}, "ground_state": {"method": "r²SCAN", "program": "dft", "energy_above_hull_meV_per_atom": 53, "magnetic_order": "antiferromagnetic"}, "notes_on_the_results": {"notes": ["The free electrons' plasma energy is 5.64 eV (6.2 across c and 4.4 along c). The plasmon is given for light polarised across c, where the crystal conducts best. That polarisation's ε₁ first rises through zero at 9.40 eV, but with an ε₂ of 2.9 that is too damped to count as a plasmon. With such a loss a zero counts only if its width is under a fifth of its energy, and this one's width is 7.57 eV. That polarisation has no plasmon up to 24 eV.", "For light polarised across c, the ε₂ of the transitions between bands is already over 1 at 0.3 eV, the lowest energy that is looked at, so no onset is given.", "At 633 nm, depending on the polarisation, it reflects 74% across c and 76% along c, a contrast of 2 points.", "The absorption of a small sphere of it in water has no strong, clear peak between 0.5 and 5 eV, but rises to 68 μm² per μm³ by 5 eV. The sphere's plasmon needs ε₁ near −3.5 and a small ε₂."]}, "run_times": {"this_property": ["r²SCAN single point with independent-particle optics (8 atoms, 810 k-points, 405-point k-mesh for the optics, 144 bands, k·p interpolation between the k-points, spin-polarised): 4.0 min on 4 vCPUs (Intel Xeon)."]}}